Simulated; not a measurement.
{"property": "how strain changes a point defect's energies", "host": "hcp Ti", "formula": "Ti", "defect": "Mo on a site of Ti", "symbol": "Mo_Ti", "method": "Plane-wave PAW DFT, in a supercell of 96 sites with 6×6×4 k-points, Methfessel–Paxton smearing of 0.2 eV and the defect's own symmetry, at 0 K and without vibrations, dispersion or spin–orbit coupling. It started on that site and was rattled and relaxed, and no other site was searched. PBEsol relaxed the atoms to 0.005 eV/Å without strain, and to 0.01 at each strain of the series. r²SCAN and RPBE each moved the atoms again, without strain. Each method has its own lattice and elastic constants, and its cutoff's middle is 390 eV in PBEsol, 450 eV in r²SCAN and 390 eV in RPBE. Each relaxed cell was searched for lower electronic states of that symmetry. A strained one starts from the unstrained structure and magnetic order, so another form may come lower under strain. Dipoles come from the stress less the perfect supercell's, averaged over the defect's own symmetry.", "known_error": "On about 4×4×4 k-points the main method (PBEsol, or RPBE in Fe, Co and Ni) missed 63 measured volumes of solutes and vacancies in elemental metals by just over 25% of their mean size on average, with every clear sign right, which narrowly fails a mark that was set beforehand. It was worst in iron and for both vacancies that were checked, whose contractions came out about twice the measured ones. No compound was checked. The series' departures from straight lines depend on the k-mesh, and are unsure.", "definitions": "Strain and stress are positive in tension. The conventional cell's a lies along x and its b in the plane of x and y, and tensors are listed as xx, yy, zz, yz, xz and xy. The elastic dipole is minus the formation energy's slope in the strain, with the atoms' chemical potentials fixed. The relaxation volume is that energy's slope in the pressure, where 1 Å³ is 6.24 meV/GPa. It's the crystal's change of volume at a fixed number of sites. An atom's listed neighbours are only its nearest, and may leave out bonds that are over about a tenth longer. Under biaxial strain the crystal is a film on the named plane with a free face, and under uniaxial stress a bar along the named direction with free sides, both by linear elasticity. Slopes are for the printed orientation under each equivalent plane or direction. The series takes at each sign the one that lowers the energy most, as if the defect could turn.", "notes": ["In this host the slopes under biaxial strain or uniaxial stress may depend on the k-mesh. In three of eight repeats on a finer k-mesh in non-cubic metals, a single defect's slope under biaxial strain or uniaxial stress moved by 12 to 17%, while its volume held."], "host_crystal": {"space_group": "P6_3/mmc", "a_b_c_Å": {"PBEsol": [2.901, 2.901, 4.589], "r²SCAN": [2.935, 2.935, 4.637], "RPBE": [2.967, 2.967, 4.695]}, "volume_per_atom_Å3": {"PBEsol": 16.72, "r²SCAN": 17.3, "RPBE": 17.89}, "bulk_modulus_GPa": {"PBEsol": 120, "r²SCAN": 118, "RPBE": 106}, "elastic_constants_in_PBEsol_GPa": {"C11": 178, "C12": 95, "C13": 82, "C33": 201, "C44": 41, "C66": 41}}, "structure_in_PBEsol": {"point_group_within_0.04_Å": "mm2", "in_words": "One Mo has 6 Ti at 2.66 to 2.74 Å and 2 Ti at 2.96 Å, and lies 0.36 Å from a site of Ti, which in the perfect crystal has 12 neighbours at a mean 2.87 Å.", "nearest_atoms_Å": ["Mo 0.00 0.00 0.00", "Ti -1.14 2.40 0.00", "Ti -2.65 -0.21 0.00", "Ti 0.35 1.49 2.27", "Ti -1.12 -1.05 2.27", "Ti 0.35 1.49 -2.27", "Ti -1.12 -1.05 -2.27", "Ti -1.16 -2.73 0.00", "Ti 1.78 2.37 0.00"]}, "elastic_dipole_eV": {"PBEsol": [-3.5, 1.1, -2.1, 0.0, 0.0, 4.0], "r²SCAN": [-3.3, 0.5, -2.1, 0.0, 0.0, 3.3], "RPBE": [-3.1, 0.3, -1.9, 0.0, 0.0, 2.9]}, "relaxation_volume_Å3": {"PBEsol": -2.0, "r²SCAN": -2.2, "RPBE": -2.4}, "slopes_of_the_formation_energy": {"meV_per_%_of_biaxial_strain": {"(0 0 1)": {"PBEsol": 7, "r²SCAN": 12, "RPBE": 14}}, "meV_per_%_of_strain_under_uniaxial_stress": {"[1 0 0], [0 1 0]": {"PBEsol": 35, "r²SCAN": 30, "RPBE": 28}, "[1 1 0]": {"PBEsol": -63, "r²SCAN": -49, "RPBE": -43}}}, "agreement_of_the_methods": "Each of the defect's volumes and slopes has 3 methods. Of the 4 that aren't close to zero, they agree on every sign, and their range is a median 26% of the largest size.", "series_in_PBEsol": {"hydrostatic_pressure": {"volume_change_%": [-1.5, 0.0, 1.5], "pressure_GPa": [1.85, 0.0, -1.74], "defect": {"change_in_formation_energy_meV": [-22, 0, 23], "mean_distance_from_Mo_to_its_8_nearest_Ti_Å": [2.767, 2.778, 2.788]}}, "biaxial_strain_on_(0 0 1)": {"strain_%": [-2.0, -1.0, 0.0, 1.0, 2.0], "stress_GPa": [-4.26, -2.1, 0.0, 2.02, 3.93], "volume_change_per_unit_strain": 1.18, "defect": {"change_in_formation_energy_meV": [-48, -15, 0, -1, -19], "mean_distance_from_Mo_to_its_8_nearest_Ti_Å": [2.774, 2.774, 2.778, 2.785, 2.794]}}, "uniaxial_stress_along_[1 0 0]_unless_another_is_named": {"strain_%": [-1.0, 0.0, 1.0], "stress_GPa": [-1.24, 0.0, 1.11], "volume_change_per_unit_strain": 0.34, "defect": {"direction": ["[1 0 0]", null, "[1 1 0]"], "change_in_formation_energy_meV": [-43, 0, -71], "mean_distance_from_Mo_to_its_8_nearest_Ti_Å": [2.784, 2.778, 2.786]}}}, "run_times": ["PBEsol relaxation, in the DFT code (96 atoms): 50 s on 32 vCPUs (AMD EPYC).", "PBEsol relaxation and search for lower states of the perfect supercell, in the DFT code (96 atoms): 93 s on 32 vCPUs (AMD EPYC).", "PBEsol relaxation and search for lower states, in the DFT code (96 atoms): 1,755 s on 32 vCPUs (Intel Xeon).", "PBEsol relaxations and searches for lower states under strain of the perfect supercell, in the DFT code, 4 runs (96 atoms): 123 to 319 s each on 32 vCPUs (AMD EPYC).", "PBEsol relaxations and searches for lower states under strain, in the DFT code, 3 runs (96 atoms): 1,923 to 5,130 s each on 32 vCPUs (Intel Xeon).", "r²SCAN relaxation and search for lower states of the perfect supercell, in the DFT code (96 atoms): 90 s on 32 vCPUs (AMD EPYC).", "r²SCAN relaxation and search for lower states, in the DFT code (96 atoms): 1,323 s on 32 vCPUs (Intel Xeon).", "RPBE relaxation and search for lower states of the perfect supercell, in the DFT code (96 atoms): 54 s on 32 vCPUs (AMD EPYC).", "RPBE relaxation and search for lower states, in the DFT code (96 atoms): 1,087 s on 32 vCPUs (Intel Xeon)."]}